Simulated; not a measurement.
{"formula": "La12Co6Te", "space_group": "Im-3", "property": "magnetic moments under pressure", "method": {"name": "r²SCAN, from cells of slightly less and more volume with the shape and atoms relaxed, at 0 K", "program": "dft", "known_error": "In our tests of r²SCAN on three strongly magnetic metals, the net moment's fall with pressure was within 12% of the measured one in two of them, but three times too small in YFe₂, and in 29 crystals whose d ln m/d ln V was 1 or more, another meta-GGA found no magnetic order in half, and typically differed by a factor of two in the rest."}, "notes": ["The values leave out spin–orbit coupling.", "The remaining notes are on the crystal's structure and ground state.", "r²SCAN can give a metal moments that are too large, or that the real one lacks, and can choose the wrong order."], "caution": "Some of these results are doubtful; see the notes after them.", "structure": {"cell": {"a": 10.259}, "sites": [["La", "24g", 0, 0.1949, 0.3143], ["Co", "12e", 0.1103, 0, 0.5], ["Te", "2a", 0, 0, 0]], "relaxed_in": "r²SCAN", "starting_structure": "a calculated one from the Alexandria database"}, "values": {"log_moment_slope_with_log_volume": 3.31, "hydrostatic_bulk_modulus_GPa": 35.7}, "ground_state": {"method": "r²SCAN", "program": "dft", "energy_above_hull_meV_per_atom": 82, "magnetic_order": "ferrimagnetic"}, "notes_on_the_results": {"notes": ["With 2% less and more volume (steps of 0.02 in ln V), and the shape and atoms relaxed, in the same magnetic order, the pressure changes by +0.74 and −0.69 GPa, which is a bulk modulus of 35.7 GPa.", "The integral of the spin density's size, which is 0.46 μB per atom, changes by −6.54% when squeezed and by +6.69% when stretched, so d ln m/d ln V is 3.31. The net moment changes by +0.019 and −0.023 μB per formula unit.", "Its elastic constants didn't settle whether the structure is mechanically stable, and these results are for it with its symmetry kept.", "The remaining notes are on the crystal's structure and ground state.", "A non-collinear magnetic order, of which none was calculated, is likely to be lower.", "In its magnetic order, a distortion strains the crystal by up to 0.3% and shifts atoms by up to 0.01 Å, which is averaged out in the structure that is given."]}, "run_times": {"this_property": ["r²SCAN relaxation in a fixed cell, 6 runs (19 atoms, 192 k-points, spin-polarised): from 2.6 min (2 steps) to 5.6 min (4 steps) on 16 vCPUs (Intel Xeon), summing to 25 min."]}}